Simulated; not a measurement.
{"formula": "B6As", "space_group": "R-3m", "property": "point defect", "of": {"defect": "Si on As's site"}, "method": {"name": "r²SCAN supercell at one k-point, searched from several starting structures in PBEsol, corrected for its size, and set against HSE06's band edges", "program": "VASP 6.6.1, with our DFT code for the band edges and the permittivity, and pydefect 0.10.1 for the correction", "known_error": "Twenty-four acceptors' levels were 0.26 eV from measured ones on average, and mostly too deep; formation energies were 0.5 eV off for Schottky and Frenkel pairs, nearly all in halides, and a like calculation of neutral oxygen vacancies was 0.8 eV off."}, "notes": ["Charges from +1 to −1 were calculated, in a supercell of 112 atoms whose images lie 10.6 Å apart. There, at one mean-value k-point, away from Γ, VASP relaxed six defect structures with PBEsol, and then, with r²SCAN, the best at each charge that the defect held. A relaxation stops, often at its first step in the second functional, once it is predicted to gain under 4 meV more in the first or 8 meV in the second, and that gain is counted. One that runs out of steps may have up to 50 meV left. The size correction (after Kumagai and Oba) uses a static permittivity of 7.5 to 8.2 by axis.", "The remaining notes are on the crystal's structure and ground state.", "The gap in r²SCAN is typically 20 to 30% too narrow, by our tests."], "caution": "Some of these results are doubtful; see the notes after them.", "values": {"host_band_gap_eV": 3.4, "stable_charges": [0, -1], "transition_levels": [{"charges": "0/-1", "above_valence_band_eV": 0.38, "below_conduction_band_eV": 3.03}], "formation_energy_with_fermi_level_at_valence_band_top_eV": {"0": 0.92, "-1": 1.29}, "formation_energy_with_fermi_level_in_mid_gap_eV": -0.41, "growth_for_these_energies": {"favours_the_defect": "most", "chemical_potentials_from_elements_at_0_K_eV": {"Si": -0.17, "As": -1.47}, "in_equilibrium_with": ["elemental B", "solid SiB₃ from the Materials Project"]}, "unpaired_electrons": {"0": 1, "-1": 0}}, "structure": {"cell": {"a": 6.132, "c": 11.896}, "sites": [["B", "18h", 0.1033, 0.8967, 0.3816], ["B", "18h", 0.1503, 0.8497, 0.5279], ["As", "6c", 0, 0, 0.1004]], "relaxed_in": "r²SCAN", "starting_structure": "a calculated one from the Materials Project"}, "ground_state": {"method": "r²SCAN", "program": "our DFT code", "energy_above_hull_meV_per_atom": 0, "magnetic_order": "none"}, "notes_on_the_results": {"notes": ["Aligned by the mean electrostatic potential, HSE06's valence-band top lies 0.34 eV below r²SCAN's, and its conduction-band bottom 0.18 eV above r²SCAN's, whose gap is 2.88 eV with the supercell's settings. Unless it is said below, a deep level stays put while those edges move, so its depth changes by that edge's shift.", "At a charge of 0 the hole has a wide orbital made of the band's own states, so that hole's energy is counted from the valence-band top, and moves with it from r²SCAN to HSE06.", "At a charge of −1, it has 3 B at 1.96 Å and 1 As at 2.34 Å, where As had 3 B at 2.00 Å and 1 As at 2.39 Å. At a charge of 0, with one unpaired electron and 41% of the atoms' spin on two B and one Si, it has 3 B at 1.94 to 2.03 Å and 1 As at 2.33 Å, where As had 3 B at 2.00 Å and 1 As at 2.39 Å.", "The following capture's numbers are only for information, and aren't settled, since a carrier has a wide orbital, which so small a cell confines. At a charge of 0 the defect can capture an electron from the conduction-band bottom, which frees 3.03 eV. The atoms then move, by 0.7 amu^½ Å in mass-weighted distance, and give 0.19 eV to phonons, so the emission peaks at 2.83 eV. By the forces that set off that motion, the phonons' mean energy is 94 meV, and so the Huang–Rhys factor is 2.0. That makes the band 0.32 eV wide at half its height in the cold, and 0.32 eV at 300 K. The two states' parabolas cross 10.5 eV up, which is the classical barrier to capture without light. Any error in HSE06's gap passes into these energies.", "With the Fermi level at the valence-band top, the formation energy is 1.15 eV at a charge of +1. By these runs that charge is never stable, and in a larger cell the defect may not keep it.", "With the Fermi level less than 2.11 eV below the conduction-band bottom its energy is below zero, so it would form until it had pushed the Fermi level back.", "Only the nearest neighbours are listed, so longer bonds may be left out. HSE06 often makes so wide a gap too narrow, by a few tenths of an eV or, in the widest, by over 2 eV, so levels may lie further from one edge or both than is given, and one just inside the true gap may be missed. The edges' error also passes into the formation energies of charged states, and of those with a shallow or localised carrier."]}, "run_times": {"this_property": ["Our DFT code, r²SCAN single point (14 atoms, 80 k-points): 4 s on 4 vCPUs (AMD EPYC 9R14).", "Our DFT code, HSE06 single point with band energies (14 atoms, 80 k-points, bands at 5 k-points): 41 s on 16 vCPUs (AMD EPYC).", "Our DFT code, r²SCAN single point with band energies (14 atoms, 175 k-points, bands at 4 k-points): 8 s on 4 vCPUs (AMD EPYC).", "Our DFT code, r²SCAN DFPT Γ-point phonons, permittivity and Born charges with their ground state (14 atoms, 5×5×5 k-mesh, further k-points of its own for the field's response): 18 s on 16 vCPUs (AMD EPYC).", "pydefect, finite-size charge corrections, 8 runs: 2 to 3 s each on 4 vCPUs, summing to 18 s.", "Its runs, timed or not, include those on the perfect crystal, and any on an element, but not those behind its hull of competing phases."]}}